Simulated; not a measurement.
{"conductor": "Mo (bcc)", "grain_boundary": "asymmetric 52.2° boundary (3 -4 0)/(2 -11 10) (Σ75)", "guest": "N", "series": ["One N atom in each repeat of the asymmetric 52.2° boundary (3 -4 0)/(2 -11 10) (Σ75) of Mo (bcc)"], "method_of_the_energies": "Plane-wave PAW DFT in our DFT code, at 0 K, without vibrations or spin–orbit coupling. The periodic cell has 296 atoms, and two boundaries about 16 Å apart, which an inversion makes alike. r²SCAN relaxed its atoms (to 0.015 eV/Å, on a coarser mesh, and without the program's test for saddles) and its third vector. The energies are single points on a mesh of 14 k-points in the whole zone, in a single layer along the normal, with a Gaussian smearing of 0.15 eV extrapolated to none, and with the search for lower electronic states on. Those in PBEsol and RPBE are on r²SCAN's structures, scaled evenly to each method's own bulk volume. The plane waves fade out smoothly around 540 eV in r²SCAN, 510 eV in PBEsol and 510 eV in RPBE. The segregation energy is the cost of moving the guest to the boundary from the perfect crystal, so a negative one favours the boundary. In the perfect crystal the guest has the lowest of 2 forms that r²SCAN relaxed, in holes that a learned potential proposed or in an atom's place. That cell is fixed, and has 144 sites and 64 k-points. Any of the host's atoms that are gained or lost count at the bulk's energy. The clean boundary has the same cutoffs and k-points.", "method_of_the_resistance": "Landauer transmission at zero bias between two semi-infinite perfect crystals, from plane-wave PAW DFT in our DFT code, in r²SCAN, PBEsol and LAK (the meta-GGA of Lebeda, Aschebrock and Kümmel), all on one structure. The junction's potential comes from a slab of 437 atoms, with about 15 Å or more of each crystal, k-points that span 38 Å or more, a Gaussian smearing of 0.1 eV and no search for lower electronic states. Each crystal's potential comes from a bulk run of its own. The plane waves fade out smoothly around 540 eV in r²SCAN, 510 eV in PBEsol and 570 eV in LAK. The conductance per area, G, is averaged over the electrons' energies at 300 K, with the atoms at rest, and is summed over 32 inequivalent k-points in r²SCAN, on a fixed mesh of 10×6. With G₁ and G₂ the perfect crystals' ballistic conductances, the specific resistance is 1/G − (1/G₁ + 1/G₂)/2, a formula that takes the arriving electrons' directions to be randomised. 1 fΩ m² is 10⁻¹⁵ Ω m². The junction is one boundary of the periodic cell, cut midway to the next on each side, and not relaxed again. The program's second, refined self-consistent run was left out.", "structure_found_by": "The clean boundary is the lowest that r²SCAN relaxed after a search on learned potentials. The learned potential PET-MAD relaxed one N atom in each of 250 of the boundary's holes, which gave 147 unlike sites that lie within 4 Å of its plane and beside a disturbed atom. This series takes that potential's three lowest, and others spread evenly over its ranks. This one was number 18 from the lowest, and r²SCAN relaxed it, with no annealing. The guests repeat with the cell.", "tests": "For three lone O and C atoms at such boundaries in Ru and Cu, finer meshes at the boundary changed the segregation energy by at most 0.025 eV (2.5%). A finer sum over k-points, with 15 Å of each crystal in place of 11, changed the added resistance by at most 3% of itself. Thicker grains weren't tested with a guest. Without one, grains about 1.7 times as thick changed the resistance by 7% in MoSi2, by 4% in Cu and by under 2% in seven other conductors. On 15 ordered grain boundaries in 11 conductors, 25 Å of each crystal in the slab changed the resistance by at most 0.5%. As a second code, SIESTA with TBtrans repeated 21 of our smaller general boundaries and faults in PBEsol, on the same structures and by the same formula. Of those, 9 had guests, and all were drawn at random. Our DFT code's whole resistance differed from SIESTA's by a median 0.9%, and by at most 19%.", "lab_check": "We found no usable measurement of what a known amount of an impurity adds to a boundary's resistance. On elemental metals' clean boundaries this method missed its lab check, as in earlier studies, since real polycrystals resisted up to several times as much. These energies haven't been compared with measurements.", "geometry": {"chosen": "At random, from the boundaries with unlike planes on the two sides that fit a small periodic cell, are turned by over 15° and lie over 10° from a symmetric one, leaving out those near Σ3 to Σ11. It stands for a general boundary, but isn't a draw from a real film's.", "lower grain": {"plane": "(3 -4 0)", "along_x": "[0 0 -1]"}, "upper grain": {"plane": "(2 -11 10)", "along_x": "[-1 -2 -2]"}, "disorientation_deg": 52.2, "that_smallest_equivalent_rotation's_axis_from_the_boundary's_normal_deg": 90, "sigma": 75, "largest_strain_of_either_grain_in_the_plane_percent": 0.0, "r²SCAN_lattice_constants_A": [3.151, 3.151, 3.151]}, "guests_per_nm2": 0.67, "segregation_energy_eV": {"r²SCAN": -1.53, "PBEsol": -1.49, "RPBE": -1.42}, "resistance": {"r²SCAN": {"specific_resistance_fOhm_m2": 0.98, "conductance_per_fOhm_m2": 0.5467, "perfect_crystal's_ballistic_conductance_per_fOhm_m2": {"lower grain": 1.19, "upper grain": 1.17}, "percent_of_channels_reflected": {"lower grain": 53.9, "upper grain": 53.2}, "percent_that_must_reflect_for_want_of_a_channel_at_the_same_wavevector_of_this_cell": {"lower grain": 6.0, "upper grain": 4.0}, "change_in_the_resistance_on_every_other_k_point_percent": -0.5}, "PBEsol": {"specific_resistance_fOhm_m2": 0.94, "conductance_per_fOhm_m2": 0.5674, "perfect_crystal's_ballistic_conductance_per_fOhm_m2": {"lower grain": 1.22, "upper grain": 1.21}, "percent_of_channels_reflected": {"lower grain": 53.7, "upper grain": 53.0}, "percent_that_must_reflect_for_want_of_a_channel_at_the_same_wavevector_of_this_cell": {"lower grain": 5.0, "upper grain": 4.0}, "change_in_the_resistance_on_every_other_k_point_percent": -0.2}, "LAK": {"specific_resistance_fOhm_m2": 1.04, "conductance_per_fOhm_m2": 0.5221, "perfect_crystal's_ballistic_conductance_per_fOhm_m2": {"lower grain": 1.15, "upper grain": 1.13}, "percent_of_channels_reflected": {"lower grain": 54.4, "upper grain": 53.7}, "percent_that_must_reflect_for_want_of_a_channel_at_the_same_wavevector_of_this_cell": {"lower grain": 6.0, "upper grain": 4.0}, "change_in_the_resistance_on_every_other_k_point_percent": -0.5}}, "its_range_across_methods_as_percent_of_their_mean": 9.7, "resistivity_that_one_such_boundary_across_a_line_every_10_nm_would_add_uOhm_cm": {"r²SCAN": 9.8, "PBEsol": 9.4, "LAK": 10.4}, "the_clean_boundary": {"r²SCAN_energy_J_m2": 2.03, "specific_resistance_fOhm_m2": {"r²SCAN": 0.945, "PBEsol": 0.906, "LAK": 0.999}}, "added_resistance": {"fOhm_m2": {"r²SCAN": 0.035, "PBEsol": 0.034, "LAK": 0.037}, "as_percent_of_the_clean": {"r²SCAN": 3.7, "PBEsol": 3.7, "LAK": 3.7}, "agreement": "Every method has the resistance rise.", "fOhm_m2_on_every_other_k_point": {"r²SCAN": 0.034, "PBEsol": 0.033, "LAK": 0.034}}, "the_boundary": {"about": "In r²SCAN, against the perfect crystal with as many atoms. An atom is disturbed if its dozen or so nearest neighbours lie, as a root mean square, over 0.27 Å from their places on either side. Those counts, the distances and the holes are of the host's atoms alone. A guest's neighbours reach to 1.25 times its shortest bond to another element, allowing for the atoms' sizes.", "guests": [{"height_over_the_boundary's_plane_A": -0.3, "neighbours_A": [["Mo", 2.02], ["Mo", 2.07], ["Mo", 2.08], ["Mo", 2.13], ["Mo", 2.17]], "Voronoi_volume_A3": 10.8, "Bader_charge_e": -1.49}], "the_guest_in_the_bulk": {"sort": "an added atom", "neighbours_A": [["Mo", 1.94], ["Mo", 1.94], ["Mo", 2.18], ["Mo", 2.18], ["Mo", 2.18], ["Mo", 2.18]], "Voronoi_volume_A3": 9.2, "Bader_charge_e": -1.55}, "farthest_that_a_host_atom_moved_A": 0.23, "with_the_guests": {"repeat's_area_A2": 148.9, "excess_volume_A3_per_A2": 0.26, "disturbed_atoms_per_nm2": 31.6, "thickness_of_their_layer_A": 5.2, "change_in_pairs_within_3.8_A_per_nm2": {"Mo–Mo": -7.4}, "shortest_distances_A": {"Mo–Mo": {"here": 2.4, "in_the_bulk": 2.73}}, "roomiest_hole's_distance_to_its_atoms_A": {"here": 2.23, "in_the_bulk": 1.76}}, "clean": {"repeat's_area_A2": 148.9, "excess_volume_A3_per_A2": 0.23, "disturbed_atoms_per_nm2": 31.6, "thickness_of_their_layer_A": 5.2, "change_in_pairs_within_3.8_A_per_nm2": {"Mo–Mo": -7.4}, "shortest_distances_A": {"Mo–Mo": {"here": 2.39, "in_the_bulk": 2.73}}, "roomiest_hole's_distance_to_its_atoms_A": {"here": 2.23, "in_the_bulk": 1.76}}}, "structure": {"repeat_in_the_plane_A": [[9.4523, 0.0, 0.0], [-3.1508, 15.7539, 0.0]], "lower_crystal": {"fills_the_heights_below_A": -0.158, "vectors_A": [[-3.1508, 0.0, 0.0], [0.0, -15.7539, 0.0], [1.5754, -2.2055, 0.3151]], "atoms_A": [["Mo", 4.726, 7.877, 0.0]]}, "atoms_between_A": [["Mo", 4.727, 7.877, -0.005], ["Mo", -1.575, 7.877, 0.0], ["Mo", 1.575, 7.877, 0.005], ["Mo", 6.332, 5.674, 0.3], ["Mo", 3.183, 5.68, 0.304], ["Mo", 0.033, 5.673, 0.309], ["Mo", 1.619, 3.469, 0.612], ["Mo", 4.77, 3.469, 0.614], ["Mo", 7.92, 3.466, 0.616], ["Mo", 6.314, 1.253, 0.929], ["Mo", 0.016, 1.254, 0.932], ["Mo", 3.173, 1.25, 0.934], ["Mo", 4.698, 14.814, 1.265], ["Mo", -1.596, 14.807, 1.276], ["Mo", 1.55, 14.804, 1.278], ["Mo", 6.25, 12.617, 1.586], ["Mo", 3.094, 12.61, 1.594], ["Mo", -0.048, 12.619, 1.595], ["Mo", -1.625, 10.404, 1.893], ["Mo", 4.68, 10.397, 1.896], ["Mo", 1.53, 10.399, 1.908], ["Mo", 6.292, 8.173, 2.207], ["Mo", 0.004, 8.176, 2.208], ["Mo", 3.155, 8.178, 2.222], ["Mo", 7.925, 5.984, 2.527], ["Mo", 4.768, 5.991, 2.529], ["Mo", 1.623, 5.979, 2.535], ["Mo", 3.22, 3.807, 2.798], ["Mo", 6.372, 3.808, 2.8], ["Mo", 0.069, 3.798, 2.81], ["Mo", 1.631, 1.567, 3.093], ["Mo", 4.775, 1.568, 3.108], ["Mo", 7.917, 1.561, 3.11], ["Mo", 6.247, 15.113, 3.496], ["Mo", 3.086, 15.11, 3.516], ["Mo", -0.047, 15.107, 3.541], ["Mo", 4.608, 12.938, 3.767], ["Mo", -1.669, 12.956, 3.805], ["Mo", 1.477, 12.968, 3.837], ["Mo", -0.09, 10.745, 4.057], ["Mo", 6.202, 10.728, 4.06], ["Mo", 3.062, 10.708, 4.092], ["Mo", -1.605, 8.475, 4.356], ["Mo", 1.612, 8.449, 4.411], ["Mo", 4.711, 8.484, 4.437], ["Mo", 6.404, 6.261, 4.78], ["Mo", 3.246, 6.276, 4.791], ["Mo", 0.096, 6.246, 4.816], ["Mo", 4.879, 4.134, 5.008], ["Mo", 8.033, 4.114, 5.029], ["Mo", 1.729, 4.106, 5.029], ["Mo", 0.159, 1.881, 5.176], ["Mo", 3.301, 1.91, 5.183], ["Mo", 6.426, 1.911, 5.197], ["Mo", 4.481, 15.402, 5.759], ["Mo", -1.725, 15.451, 5.793], ["Mo", 6.047, 13.265, 5.985], ["Mo", 1.389, 15.396, 6.017], ["Mo", 2.911, 13.233, 6.101], ["Mo", -0.2, 13.211, 6.136], ["Mo", 1.394, 11.011, 6.201], ["Mo", 4.538, 11.072, 6.204], ["Mo", -1.787, 11.07, 6.219], ["Mo", -0.084, 8.785, 6.334], ["Mo", 6.279, 8.752, 6.494], ["Mo", 3.205, 8.73, 6.671], ["Mo", 4.977, 6.56, 7.128], ["Mo", -1.311, 6.604, 7.198], ["Mo", 8.235, 1.9, 7.236], ["Mo", 3.494, 4.308, 7.238], ["Mo", 1.826, 6.404, 7.249], ["Mo", 0.31, 4.184, 7.271], ["Mo", 6.681, 4.416, 7.285], ["Mo", 2.039, 1.961, 7.286], ["Mo", 5.172, 2.199, 7.334], ["N", -2.434, 14.379, 7.433], ["Mo", 1.132, 8.859, 8.401], ["Mo", -1.544, 9.565, 8.44], ["Mo", 2.684, 11.102, 8.454], ["Mo", 5.275, 10.253, 8.467], ["Mo", 4.183, 13.255, 8.515], ["Mo", 0.023, 11.771, 8.517], ["Mo", 6.851, 12.513, 8.52], ["Mo", 1.575, 14.006, 8.613], ["Mo", -0.96, 14.813, 8.748], ["Mo", 5.748, 15.462, 8.755], ["Mo", 6.22, 0.398, 9.002], ["Mo", 3.567, 1.18, 9.278], ["Mo", 0.779, 1.997, 9.427], ["Mo", 7.634, 2.779, 9.468], ["Mo", 2.35, 4.187, 9.569], ["Mo", 5.013, 3.468, 9.588], ["Mo", -0.261, 4.99, 9.663], ["Mo", 3.995, 6.366, 9.713], ["Mo", 6.574, 5.688, 9.717], ["Mo", 1.444, 7.039, 10.122], ["Mo", -1.147, 7.798, 10.205], ["Mo", 5.681, 8.494, 10.225], ["Mo", 3.124, 9.285, 10.416], ["Mo", 0.499, 10.087, 10.602], ["Mo", -2.13, 10.789, 10.656], ["Mo", 4.705, 11.53, 10.69], ["Mo", 2.076, 12.289, 10.774], ["Mo", -0.575, 13.016, 10.83], ["Mo", 6.256, 13.744, 10.908], ["Mo", 3.627, 14.477, 10.998], ["Mo", 0.989, 15.175, 11.163], ["Mo", 1.461, 0.157, 11.267], ["Mo", 8.254, 0.889, 11.378], ["Mo", 5.64, 1.626, 11.502], ["Mo", 2.987, 2.364, 11.634], ["Mo", 0.354, 3.118, 11.733], ["Mo", 7.18, 3.855, 11.813], ["Mo", 4.546, 4.594, 11.892], ["Mo", 1.943, 5.306, 12.014], ["Mo", -0.69, 6.041, 12.14], ["Mo", 6.155, 6.77, 12.208], ["Mo", 3.563, 7.516, 12.337], ["Mo", 0.946, 8.254, 12.492], ["Mo", -1.68, 8.99, 12.582], ["Mo", 5.182, 9.725, 12.679], ["Mo", 2.583, 10.476, 12.79], ["Mo", -0.057, 11.227, 12.899], ["Mo", 6.764, 11.963, 12.98], ["Mo", 4.145, 12.69, 13.06], ["Mo", 1.51, 13.42, 13.166], ["Mo", -1.132, 14.157, 13.268], ["Mo", 5.679, 14.883, 13.369], ["Mo", 3.049, 15.609, 13.484], ["Mo", 3.561, 0.59, 13.593], ["Mo", 0.914, 1.319, 13.703], ["Mo", 7.735, 2.054, 13.806], ["Mo", 5.108, 2.792, 13.912], ["Mo", 2.484, 3.529, 14.018], ["Mo", -0.149, 4.263, 14.121], ["Mo", 6.676, 4.999, 14.225], ["Mo", 4.07, 5.737, 14.324], ["Mo", 1.455, 6.47, 14.446], ["Mo", -1.17, 7.205, 14.552], ["Mo", 5.669, 7.945, 14.657], ["Mo", 3.065, 8.687, 14.769], ["Mo", 0.444, 9.429, 14.877], ["Mo", 7.268, 10.163, 14.985], ["Mo", 4.652, 10.902, 15.084], ["Mo", 2.033, 11.64, 15.189], ["Mo", -0.601, 12.375, 15.291], ["Mo", 6.221, 13.106, 15.389], ["Mo", 3.59, 13.838, 15.49], ["Mo", 0.955, 14.57, 15.596], ["Mo", -1.682, 15.3, 15.703]], "upper_crystal": {"fills_the_heights_above_A": 15.756, "vectors_A": [[-9.4523, 0.0, 0.0], [3.1508, -15.7539, 0.0], [-2.6256, 0.7352, 0.105]], "atoms_A": [["Mo", 1.469, -0.454, 15.703]]}}, "run_times": ["relaxations of the guest in the boundary's holes, on the learned potential PET-MAD (296 atoms): 1,207 s on 32 vCPUs (AMD EPYC).", "r²SCAN relaxation of the boundary with its guest, in our DFT code (296 atoms): 804 s on 32 vCPUs (AMD EPYC).", "r²SCAN single points of the grains' perfect crystals, in our DFT code, 2 runs (1 atoms): 7 to 11 s each on one H200.", "r²SCAN relaxation of the clean boundary, in our DFT code (294 atoms): 13 s on one H200.", "relaxations of the guest in the perfect crystal's holes, on the learned potential PET-MAD (145 atoms): 68 s on 32 vCPUs (AMD EPYC).", "r²SCAN relaxation of the guest in the perfect crystal, in our DFT code, 2 runs (144 to 145 atoms): 19 to 27 s each on one H200.", "r²SCAN single point of the perfect supercell, in our DFT code, 2 runs (144 atoms): 8 to 79 s each on one H200.", "r²SCAN single point of the guest in the perfect crystal, in our DFT code (145 atoms): 93 s on one H200.", "PBEsol relaxation of the bulk, in our DFT code (1 atoms): 7 s on 16 vCPUs (AMD EPYC).", "PBEsol single point of the guest in the perfect crystal, in our DFT code (145 atoms): 67 s on one H200.", "PBEsol single point of the perfect supercell, in our DFT code (144 atoms): 38 s on one H200.", "RPBE relaxation of the bulk, in our DFT code (1 atoms): 9 s on 16 vCPUs (AMD EPYC).", "RPBE single point of the guest in the perfect crystal, in our DFT code (145 atoms): 68 s on one H200.", "RPBE single point of the perfect supercell, in our DFT code (144 atoms): 38 s on one H200.", "r²SCAN single point of the bicrystal with its guests, in our DFT code (296 atoms): 202 s on one H100.", "PBEsol single point of the bicrystal with its guests, in our DFT code (296 atoms): 93 s on one H100.", "PBEsol single points of the grains' perfect crystals, in our DFT code (1 atoms): 12 s on one H200.", "RPBE single point of the bicrystal with its guests, in our DFT code (296 atoms): 101 s on one H100.", "RPBE single points of the grains' perfect crystals, in our DFT code (1 atoms): 12 s on one H200.", "r²SCAN single point of the bicrystal, in our DFT code (294 atoms): 154 s on one H200.", "PBEsol single point of the bicrystal, in our DFT code (294 atoms): 83 s on one H200.", "RPBE single point of the bicrystal, in our DFT code (294 atoms): 97 s on one H100.", "r²SCAN transmission in our DFT code (437 atoms): 925 s on one H100.", "PBEsol transmission in our DFT code (437 atoms): 820 s on one H100.", "LAK transmission in our DFT code (437 atoms): 1,047 s on one H100.", "r²SCAN transmission in our DFT code (436 atoms): 521 s on one H200.", "PBEsol transmission in our DFT code (436 atoms): 451 s on one H200.", "LAK transmission in our DFT code (436 atoms): 591 s on one H200.", "r²SCAN relaxation of the boundary with its guests taken out again, in our DFT code (294 atoms): 352 s on 32 vCPUs (AMD EPYC)."]}